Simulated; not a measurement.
{"formula": "Sr5Ga6O14", "space_group": "P2_1/c", "property": "point defect", "of": {"defect": "Ga on Sr's site", "site": ["Sr", "4e", 0.1593, 0.09, 0.469]}, "method": {"name": "r²SCAN supercell at one k-point, searched from several starting structures in PBEsol, relaxed in VASP, given its energies by single points in our DFT code, corrected for its size, and set against HSE06's band edges", "program": "VASP 6.6.1 for the supercells' structures, with our DFT code for their energies, our DFT code for the band edges and the permittivity, and pydefect 0.10.1 for the correction", "known_error": "This sort of defect wasn't checked systematically, but donors' levels deeper than 0.1 eV were 0.4 eV from measured ones on average, and anion vacancies' 0.6 eV; formation energies were 0.5 eV off for Schottky and Frenkel pairs, nearly all in halides, and a like calculation of neutral oxygen vacancies was 0.8 eV off. All those tests but the oxygen vacancies' had VASP's energies for the supercells, and not our DFT code's. The cells weren't relaxed again in our DFT code, which would usually change the energies only slightly. A capture's relaxation and emission peak are more sensitive to that."}, "notes": ["The remaining notes are on the crystal's structure and ground state.", "The measured crystal that matches it was made under high pressure, and may be only metastable at normal pressure.", "The gap in r²SCAN is typically 20 to 30% too narrow, by our tests."], "values": {"host_band_gap_eV": 4.76, "stable_charges": [1, 0, -1], "transition_levels": [{"charges": "+1/0", "above_valence_band_eV": 3.18, "below_conduction_band_eV": 1.58}, {"charges": "0/-1", "above_valence_band_eV": 3.25, "below_conduction_band_eV": 1.52}], "formation_energy_with_fermi_level_at_valence_band_top_eV": {"+1": -1.35, "0": 1.83, "-1": 5.08}, "formation_energy_with_fermi_level_in_mid_gap_eV": 1.03, "growth_for_these_energies": {"favours_the_defect": "most", "chemical_potentials_from_elements_at_0_K_eV": {"Ga": -0.05, "Sr": -2.2}, "in_equilibrium_with": ["solid Sr₃Ga₄O₉ from the Materials Project", "solid SrGa₄ from the Materials Project"]}, "opposite_growth": {"chemical_potentials_from_elements_at_0_K_eV": {"Ga": -4.06, "Sr": -4.87}, "in_equilibrium_with": ["O₂ gas at 1000 K and 1 bar", "solid Sr₂Ga₂O₅ from the Materials Project"], "adds_to_formation_energy_eV": 1.34}, "unpaired_electrons": {"+1": 0, "0": 1, "-1": 0}, "capture_of_a_carrier": {"charge_before": 0, "captures": "hole", "zero_phonon_line_eV": 3.18, "relaxation_energy_eV": 1.67, "mean_phonon_energy_meV": null, "huang_rhys_factor": null, "classical_barrier_to_nonradiative_capture_eV": null, "emission_peak_if_radiative_eV": 1.52, "emission_width_at_300_K_eV": null}}, "structure": {"cell": {"a": 8.156, "b": 8.191, "c": 10.894, "beta": 92.33}, "sites": [["Sr", "2a", 0, 0, 0], ["Sr", "4e", 0.1593, 0.09, 0.469], ["Sr", "4e", 0.4083, 0.7477, 0.0026], ["Ga", "4e", 0.1043, 0.7287, 0.7394], ["Ga", "4e", 0.2688, 0.0862, 0.753], ["Ga", "4e", 0.3867, 0.0598, 0.2122], ["O", "4e", 0.1015, 0.1816, 0.8377], ["O", "4e", 0.1058, 0.7208, 0.9056], ["O", "4e", 0.1633, 0.5774, 0.1618], ["O", "4e", 0.228, 0.5819, 0.6515], ["O", "4e", 0.3369, 0.2381, 0.6387], ["O", "4e", 0.4133, 0.0586, 0.3771], ["O", "4e", 0.4243, 0.0104, 0.8654]], "relaxed_in": "r²SCAN", "starting_structure": "a measured one from the Crystallography Open Database"}, "ground_state": {"method": "r²SCAN", "program": "our DFT code", "energy_above_hull_meV_per_atom": 4, "magnetic_order": "none"}, "notes_on_the_results": {"notes": ["Charges from +1 to −1 were calculated, in a supercell of 100 atoms whose images lie 11.6 Å apart. There, at one mean-value k-point, away from Γ, VASP relaxed a range of defect structures with PBEsol, and then, with r²SCAN, the best at each charge that the defect held. A relaxation stops, often at its first step in the second functional, once it is predicted to gain under 4 meV more in the first or 8 meV in the second, and that gain is counted. One that runs out of steps may have up to 50 meV left. The size correction (after Kumagai and Oba) uses a static permittivity of 8.2 to 12.2 by axis. Of three sites it is on the one that is lowest at a charge of +1, by 0.63 and 1.12 eV in PBEsol. Its other charges were started only there, and on another site its levels may differ.", "Aligned by the mean electrostatic potential, HSE06's valence-band top lies 0.77 eV below r²SCAN's, and its conduction-band bottom 0.31 eV above r²SCAN's, whose gap is 3.68 eV with the supercell's settings. Unless it is said below, a deep level stays put while those edges move, so its depth changes by that edge's shift.", "The formation energies and levels are from single points in our DFT code with r²SCAN, at the same k-point, on the structures that VASP relaxed: the perfect cell's and the defect's at charges of +1, 0 and −1. The elements' energies are our DFT code's too, as the chemical potentials are. The structures, the spins, the orbitals that decide which states count and the relaxation that follows a capture are VASP's. So are r²SCAN's own gap and band edges above, and the energy by which the perfect crystal traps a carrier, which therefore compares only roughly with the energies here. The further structures were compared by VASP's energies too.", "At a charge of +1, it has 5 O at 1.90 to 2.66 Å, where Sr had 6 O at 2.35 to 2.82 Å (of which 1 O is now 3.78 Å away), and lies 0.8 Å off the site. At a charge of 0, with one unpaired electron and 49% of the atoms' spin on one Ga, it has 3 O at 1.87 to 2.05 Å, where Sr had 6 O at 2.35 to 2.82 Å (of which 3 O are now 2.79 to 3.31 Å away), and lies 0.6 Å off the site. At a charge of −1, it has 3 O at 1.94 to 2.51 Å, where Sr had 6 O at 2.35 to 2.82 Å (of which 3 O are now 2.94 to 3.36 Å away), and lies 0.5 Å off the site.", "These energies put the crystal 4 meV per atom above its competing phases of other formulas, which is within the functional's error, so it is taken as level with them, which narrows the chemical potentials' range or fixes them.", "At a charge of 0 the defect can capture a hole from the valence-band top, which frees 3.18 eV. The atoms then move, and give 1.67 eV to phonons, so the emission peaks at 1.52 eV. Of that relaxation, 0.37 eV is the correction for the cell's size, mostly for the ions' polarisation beyond it. The motion and its forces are only those within the cell. By the forces that set off that motion, the phonons' mean energy is 42 meV, and so the Huang–Rhys factor is 40. That makes the band 0.62 eV wide at half its height in the cold, and 0.76 eV at 300 K. The two states' parabolas cross 0.34 eV up, which is the classical barrier to capture without light. The atoms can also come to rest in another structure, as the check of that charge shows, and the energy that they give to phonons includes the further fall from there. Any error in HSE06's gap passes into these energies. One pair of parabolas doesn't describe a move with two such ends, so the phonons' energy, the Huang–Rhys factor, the width and the barrier can't be trusted. The hole is taken from its band's edge, though by this method it first traps itself in this crystal, by 0.95 eV, which would lower the zero-phonon line by as much. In our tests in GaN, this method's emission peaks were 0.15 to 0.9 eV too low.", "Its structures include those of a second search, for the crystal's doping limits, which chooses its own starting structures and charges. That search found the best at a charge of +1. Each of those new best structures, as PBEsol had it, was also relaxed at the charges beside its own, which gave no clearly lower state in which the defect holds its charge. Such a structure was kept in place of the first search's only if r²SCAN put it over 0.05 eV lower, both with and without the size correction and the band edges' moves. As a check on the capture, its final charge was relaxed in r²SCAN from the initial charge's structure. It ended in another structure, 0.28 eV above the state that is counted.", "O₂ is taken as no richer than at 1000 K and 1 bar, and all else is at 0 K. With the Fermi level less than 1.35 eV above the valence-band top its energy is below zero, so it would form until it had pushed the Fermi level back.", "The charge 0 is stable by only 0.03 eV, which is within this method's error, so it may not be stable at all. Places off the site weren't searched at a charge of +1, and so small an ion may lie lower at one. Only the nearest neighbours are listed, so longer bonds may be left out. HSE06 often makes so wide a gap too narrow, by a few tenths of an eV or, in the widest, by over 2 eV, so levels may lie further from one edge or both than is given, and one just inside the true gap may be missed. The edges' error also passes into the formation energies of charged states, and of those with a shallow or localised carrier."]}, "run_times": {"this_property": ["Our DFT code, r²SCAN single point (50 atoms, 18 k-points): 12 s on 16 vCPUs (AMD EPYC).", "Our DFT code, r²SCAN single point, 4 runs (100 atoms, 1 k-point): from 55 s (charged cell) to 2.8 min (spin-polarised) on 4 vCPUs (Intel Xeon), summing to 6.3 min.", "Our DFT code, HSE06 single point with band energies (50 atoms, 8 k-points, bands at 1 k-point): 2.8 min on 32 vCPUs (AMD EPYC).", "Our DFT code, r²SCAN single point with band energies (50 atoms, 36 k-points, bands at 4 k-points): 19 s on 16 vCPUs (AMD EPYC).", "Our DFT code, r²SCAN DFPT Γ-point phonons, permittivity and Born charges with their ground state (50 atoms, 18 k-points, further k-points of its own for the field's response): 5.1 min on 16 vCPUs (AMD EPYC).", "pydefect, finite-size charge corrections, 23 runs: 2 to 3 s each on 4 vCPUs, summing to 50 s.", "A calculation may also rest on runs that weren't added for it.", "Its runs, timed or not, include those on the perfect crystal, and any on an element, but not those behind its hull of competing phases."]}}